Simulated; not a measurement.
{"formula": "Na3Sn2ClF6", "space_group": "R-3c", "property": "relaxed structure and ground state", "method": {"name": "optB86b-vdW", "program": "VASP 6.6.1", "in_general": "The crystal is relaxed with density functional theory in VASP, a plane-wave PAW code, using optB86b-vdW, a nonlocal van der Waals functional, with spin. DFT starts from a learned potential's guess (PET-MAD or PET-OMat) where that lies near the starting structure, and from the starting structure too where the guess goes far. A few collinear magnetic orders are tried wherever a moment survives, and the relaxation keeps the starting symmetry unless such an order lowers it. All this is at 0 K, for perfectly ordered crystals, without zero-point energy, spin–orbit coupling or a Hubbard U. VASP gives the energies, forces and stresses, and our own optimiser moves the atoms and the cell, with the stress corrected for the finite cutoff."}, "structure": {"cell": {"a": 5.732, "c": 43.014}, "sites": [["Na", "6b", 0, 0, 0], ["Na", "12c", 0, 0, 0.1841], ["Sn", "12c", 0, 0, 0.107], ["Cl", "6a", 0, 0, 0.25], ["F", "36f", 0.0397, 0.4164, 0.3062]], "relaxed_in": "optB86b-vdW", "starting_structure": "a calculated one from the Materials Cloud three-dimensional crystals database, as copied in the data set Massive Atomic Diversity", "before_relaxation": {"space_group": "R-3c", "cell": {"a": 5.726, "c": 43.025}, "sites": [["Na", "6b", 0, 0, 0], ["Na", "12c", 0, 0, 0.1845], ["Sn", "12c", 0, 0, 0.1072], ["Cl", "6a", 0, 0, 0.25], ["F", "36f", 0.0418, 0.4178, 0.3062]]}}, "values": {"volume_Å3_per_atom": 17.0, "density_g_per_cm3": 3.71, "formation_energy_eV_per_atom": -2.501, "band_gap_eV": 3.19, "least_direct_gap_eV": 3.42, "magnetic_order": "none"}, "notes_on_the_results": {"notes": ["Relaxed Na₃Sn₂ClF₆: space group R-3c, 24 atoms in the primitive cell, 17.00 Å³ per atom, 3.71 g/cm³", "Neighbours: Na1 has 6 F at 2.27 Å [NaF₆ octahedron, angles 84 to 96°]. Na2 has 6 F (3 at 2.32 and 3 at 2.48 Å) and 1 Cl at 2.83 Å. Sn has 3 F at 2.11 Å [SnF₃ trigonal pyramid]. Cl has 2 Na at 2.83 Å (180° apart). F has 1 Sn at 2.11 Å and 3 Na (1 at 2.27, 1 at 2.32 and 1 at 2.48 Å). The shortest Na–Sn distance is 3.32 Å, Na–Na 3.39 Å and Sn–Sn 3.88 Å.", "Formation energy: −2.501 eV per atom, from bcc Na (space group Im-3m), white Sn (space group I4_1/amd; optB86b-vdW puts this form 23 meV per atom lower than grey Sn), Cl₂ molecules and F₂ molecules.", "Magnetism: no moments survive from a start with parallel spins.", "Band gap (optB86b-vdW): 3.19 eV, indirect, from the zone-boundary point k = (0, 0.5, 1) to a point near k = (0.32, 0.34, 1). The least direct gap is 3.42 eV, at a point near k = (0.25, 0.37, 1). Here k is in the reciprocal axes of the conventional cell."]}, "run_times": {"this_calculation": ["The learned potential PET-MAD, first guess at the structure, which DFT may not use (24 atoms): 10 s on 4 vCPUs (Intel Xeon).", "VASP, optB86b-vdW single point, 2 runs (24 atoms): 85 s (64 k-points) and 86 s (16 k-points, spin-polarised, light settings) on 32 vCPUs (AMD EPYC).", "The learned potential PET-OMat, finite-difference Hessian to precondition DFT's relaxation (24 atoms): 10 s on 4 vCPUs (Intel Xeon).", "VASP, optB86b-vdW relaxation (24 atoms, 16 k-points, 4 steps): 3.7 min on 32 vCPUs (AMD EPYC).", "VASP, optB86b-vdW single point with band energies (24 atoms, 32 k-points, bands at 128 k-points): 7.8 min on 32 vCPUs (AMD EPYC).", "Together these used 7.7 vCPU-hours."]}}